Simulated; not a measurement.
{"subject": "Diffusion of one Ti adatom on Ir(111) under 1.5% of biaxial compression", "series": ["Adatoms on Ir(111) under 1.5% of biaxial compression, in which the adatom changes", "Ti adatoms on Ir(111), under strain, in which the biaxial strain changes"], "substrate": "The cell has Ir₆₄ and one adatom, in 10.68 × 10.68 Å at 60°, and is 22.1 Å high. It was cut from the fcc crystal (a = 3.834 Å in r²SCAN+rVV10), with close-packed rows along x, and its lowest 32 atoms are held. The clean slab was relaxed in each semilocal method, also from one random shake, which found nothing lower by over 0.02 eV. No other reconstruction was tried, whatever the real face does.", "method": {"r²SCAN+rVV10": "Plane-wave PAW in the DFT code, with a cutoff of 570 eV (the middle of a smooth one), 3 × 3 k-points centred on Γ, Gaussian smearing of 0.15 eV extrapolated to zero, and a dipole correction. Sites and saddles were run without spin, unless a test of each found a lower magnetic state. Each site and saddle is converged to 0.03 eV/Å on DFT's own forces, and each saddle's DFT curvature along its path is negative or nearly zero, unless a doubt says otherwise. Forces had an SCF tolerance of 1e-6 eV an atom, which is looser than the default. Each energy had the default, and the program's search for lower electronic states.", "PBEsol": "Converged in the same way at its own lattice constant (-0.1%), with a cutoff of 420 eV. Its points began at r²SCAN+rVV10's, and it had no search of its own for other sites or paths.", "RPBE": "Converged in the same way at its own lattice constant (+1.4%), with a cutoff of 420 eV. Its points began at r²SCAN+rVV10's, and it had no search of its own for other sites or paths.", "search": "The learned potential PET-MAD-S v1.6.0 and then PET-OMAD-S v1.0.0, corrected to this case's 11 r²SCAN+rVV10 points, proposed the structures. From 6 unlike places it found 2 sites and traced 2 paths between sites, and 4 exchanges with one surface atom, of which DFT followed the lowest if it came within about 0.6 eV of the hops. Every energy here is DFT's, but which sites a saddle joins, and the stability of each point in other directions, rest on that corrected potential. An exchange that DFT didn't follow can still end far below the adatom's lowest site.", "left_out": "The energies have no zero-point or thermal part, and no spin–orbit coupling. The cell is neutral, and the surface has no defects but those named."}, "known_errors": ["No measurement on a strained, capped, alloyed or partly covered metal was compared. Against 87 measured barriers on flat faces, mostly of metals, r²SCAN+rVV10's median error is 26% (0.08 eV), more often too high than too low, which misses our mark of 20%. Between cases that share an adatom or a substrate and differ by over 0.1 eV, it has the right order in 169 of 186 pairs, with a mean error of 47% of the mean difference. The measurements have errors too, and those of different laboratories sometimes differ severalfold. On the 67 that all three have, the median errors are 25% in r²SCAN+rVV10, 26% in PBEsol and 19% in RPBE.", "Against 26 measured adsorption energies of metal atoms, nearly all on metals, r²SCAN+rVV10's median error is 26% (0.53 eV; always guessing the measured median gives 15%), and it binds too strongly in 21. That misses our mark of 10%.", "A harder search from other starts, begun on another potential, was made for 24 random cases of this sort. It changed none of 31 barriers by over 0.03 eV, and 2 more had a value in only one of the searches. Rearranged structures are only met by chance, and it met one over 0.1 eV below the usual search's lowest in 1 of those cases. In one its lowest site was 1.6 eV (20%) higher.", "In 15 random cases on flat metals, two more layers with a finer k-mesh and more vacuum changed barriers by a mean of 0.01 eV (2% of their mean size) and at most 0.03 eV, and adsorption energies by a mean of 0.04 eV (1% or less of their mean size) and at most 0.14 eV. In 1 case the larger cell gave no barrier. In one more the two cells' lowest sites were unlike structures, 2.8 eV apart.", "In 11 random cases on flat metals, a wider cell changed barriers by a mean of 0.01 eV (3% of their mean size) and at most 0.07 eV, and adsorption energies by a mean of 0.04 eV (1% of their mean size) and at most 0.11 eV. In one more the two cells' lowest sites were unlike structures, 1.1 eV apart."], "meanings": "An adsorption energy is from the clean slab and the free atom, and is negative where the atom binds. A barrier for hopping is the highest saddle on the lowest route that was found from the adatom's lowest site to a copy of it, less that site's energy. A structure counts as rearranged, and not as a site, if an atom of the slab has left its place, or if the adatom lies over 2 Å below where it would touch the slab from above (by covalent radii).", "energies_eV": {"barrier for hopping, in the easiest direction": {"r²SCAN+rVV10": 0.395, "PBEsol": 0.388, "RPBE": 0.365}, "adsorption energy": {"r²SCAN+rVV10": -6.306, "PBEsol": -7.052, "RPBE": -5.972}}, "agreement_between_methods": ["The barrier for hopping spans 0.030 eV among these 3 methods, or 8% of their mean size.", "The adsorption energy spans 1.080 eV among these 3 methods, or 17% of their mean size.", "They agree on the sign of each energy that more than one of them gives."], "rates_per_second": {"about": "At 25, 100, 250 and 400 °C, for crossing one copy of that saddle from the site that its barrier counts from, by transition-state theory with no tunnelling or recrossing. Every method takes r²SCAN+rVV10's prefactors, which treat the adatom alone, on a held slab, as a quantum harmonic oscillator. The prefactors haven't been checked against measurements, and an error of 0.1 eV in a barrier changes a rate 49-fold at 25 °C and 5.6-fold at 400 °C.", "hopping, in the easiest direction": {"prefactor": "3.7e12, 3.6e12, 3.6e12, 3.6e12 (from vibrations of 4.3, 4.4 and 10.3 THz at the site, and 5.3 and 10.1 THz across the saddle)", "r²SCAN+rVV10": "7.7e5, 1.7e7, 5.7e8, 4.0e9", "PBEsol": "1.0e6, 2.1e7, 6.6e8, 4.5e9", "RPBE": "2.5e6, 4.3e7, 1.1e9, 6.7e9", "fastest_over_slowest": "3.2, 2.5, 1.9, 1.7"}}, "routes_in_r²SCAN+rVV10": {"barrier for hopping, in the easiest direction": "Routes of this height span the whole plane. On the corrected potential one of them has 2 moves, of 1.5 and 1.5 Å, and advances by (1.3, 2.3) Å."}, "sites_and_saddles_in_r²SCAN+rVV10": {"lowest site": {"place": "an hcp hollow (above an atom of the second layer)", "nearest_neighbours_A": "3 Ir at 2.37", "height_over_the_clean_slab's_outermost_atom_A": 1.84, "most_displaced_atom_of_the_slab": "Ir, by 0.11 Å", "adatom's_Bader_charge_e": 1.34, "adatom's_Hirshfeld_moment_muB": 0.0, "change_in_the_work_function_eV": -1.28, "atoms_around_the_adatom_A": "Ti 0.00 0.00 0.00; Ir 0.00 -1.60 -1.74; Ir -1.39 0.80 -1.74; Ir 1.39 0.80 -1.74; Ir -2.68 -1.55 -1.83; Ir 2.68 -1.55 -1.83; Ir 0.00 3.10 -1.83; Ir 0.00 0.00 -4.02"}, "saddle of the hop": {"energy_over_the_lowest_site_eV": 0.395, "place": "a bridge", "nearest_neighbours_A": "2 Ir at 2.29", "height_over_the_clean_slab's_outermost_atom_A": 1.87, "most_displaced_atom_of_the_slab": "Ir, by 0.11 Å", "adatom's_Bader_charge_e": 1.33, "adatom's_Hirshfeld_moment_muB": 0.0, "change_in_the_work_function_eV": -1.31, "adatom's_rough_share_of_the_motion_along_the_path": 0.92, "atoms_around_the_adatom_A": "Ti 0.00 0.00 0.00; Ir -0.63 1.27 -1.80; Ir 0.78 -1.18 -1.80; Ir -1.91 -1.10 -1.76; Ir 2.09 1.21 -1.79; Ir -3.27 1.22 -1.86; Ir -0.58 -3.44 -1.86; Ir 3.44 -1.11 -1.87; Ir 0.76 3.54 -1.87; Ir 0.76 0.44 -4.06"}, "other site 1": {"energy_over_the_lowest_site_eV": 0.22, "place": "an fcc hollow (above no atom of the second layer)", "nearest_neighbours_A": "3 Ir at 2.38", "height_over_the_clean_slab's_outermost_atom_A": 1.89, "most_displaced_atom_of_the_slab": "Ir, by 0.13 Å", "adatom's_Bader_charge_e": 1.34, "adatom's_Hirshfeld_moment_muB": 0.0, "change_in_the_work_function_eV": -1.32, "atoms_around_the_adatom_A": "Ti 0.00 0.00 0.00; Ir -1.37 -0.79 -1.77; Ir 0.00 1.58 -1.77; Ir 1.37 -0.79 -1.77; Ir -2.69 1.55 -1.87; Ir 0.00 -3.10 -1.87; Ir 2.69 1.55 -1.87"}}, "clean_surface": {"work_function_eV": {"r²SCAN+rVV10": 5.59, "PBEsol": 5.59, "RPBE": 5.32}, "top_layer's_d_band_centre_from_the_Fermi_level_eV": {"r²SCAN+rVV10": {"Ir": -2.44}}}, "free_atom": {"moment_muB": {"r²SCAN+rVV10": 4.0, "PBEsol": 4.0, "RPBE": 3.7}, "note": "Each is that method's lowest state, while the real atom has 2 unpaired electrons (by ASE's table)."}, "run_times": ["r²SCAN+rVV10 relaxation of a bulk metal in the DFT code (1 atoms): 12 s on 8 vCPUs (AMD EPYC).", "r²SCAN+rVV10 relaxation of a clean slab (64 atoms): 509 s on 16 vCPUs (AMD EPYC).", "search for sites and paths on the learned potential PET-MAD-S v1.6.0 (65 atoms): 166 s on 8 vCPUs (Intel Xeon).", "r²SCAN+rVV10 single points that steer the search in the DFT code, 2 runs (65 atoms): 18 s each on one H100.", "search for sites and paths on the learned potential PET-OMAD-S v1.0.0, corrected to the DFT points so far, 2 runs (65 atoms): 94 to 97 s each on 8 vCPUs (AMD EPYC).", "r²SCAN+rVV10 points that settle a minimum, and its search for lower states, in the DFT code, 2 runs (65 atoms): 48 to 63 s each on one H100.", "r²SCAN+rVV10 points that settle a saddle, and its search for lower states, in the DFT code (65 atoms): 58 s on one H100.", "r²SCAN+rVV10 single point of a clean slab, with the search for lower states, in the DFT code (64 atoms): 495 s on 16 vCPUs (AMD EPYC).", "r²SCAN+rVV10 states of a free atom in the DFT code (1 atoms): 54 s on 8 vCPUs (AMD EPYC).", "r²SCAN+rVV10 single points for the adatom's vibrations in the DFT code, 2 runs (65 atoms): 28 to 29 s each on one H100.", "PBEsol relaxation of a bulk metal in the DFT code (1 atoms): 8 s on 8 vCPUs (AMD EPYC).", "PBEsol relaxation of a clean slab, 2 runs (64 atoms): 13 to 184 s each on 16 vCPUs (AMD EPYC).", "PBEsol single point of a clean slab, with the search for lower states, in the DFT code (64 atoms): 207 s on 16 vCPUs (AMD EPYC).", "PBEsol states of a free atom in the DFT code (1 atoms): 24 s on 8 vCPUs (AMD EPYC).", "PBEsol points that settle a minimum, and its search for lower states, in the DFT code, 2 runs (65 atoms): 44 to 54 s each on one H100.", "PBEsol points that settle a saddle, and its search for lower states, in the DFT code (65 atoms): 37 s on one H100.", "RPBE relaxation of a bulk metal in the DFT code (1 atoms): 9 s on 8 vCPUs (AMD EPYC).", "RPBE relaxation of a clean slab, 2 runs (64 atoms): 23 to 199 s each on 16 vCPUs (AMD EPYC, Intel Xeon).", "RPBE single point of a clean slab, with the search for lower states, in the DFT code (64 atoms): 252 s on 16 vCPUs (Intel Xeon).", "RPBE states of a free atom in the DFT code (1 atoms): 65 s on 8 vCPUs (AMD EPYC).", "RPBE points that settle a minimum, and its search for lower states, in the DFT code, 2 runs (65 atoms): 25 to 39 s each on one H100.", "RPBE points that settle a saddle, and its search for lower states, in the DFT code (65 atoms): 39 s on one H100."]}